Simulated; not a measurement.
{"what": "Modifying a surface, as before an etch: O replaced by 2 Cl, on bare tetragonal SrTiO₃(001), SrO-ended", "coverage": "9 exchanges in the cell, which is 7.4 per nm², or 9/4 for each (1×1) cell of the unreconstructed face (a tetragonal cell, with twice the cubic one's area)", "series": "The coverage changes, through 1, 3, 6 and 9 in the cell.", "method": "Plane-wave PAW DFT in our DFT code, with a smooth cutoff centred on 570 eV, a Γ-centred 2×2 mesh, a dipole correction, and Gaussian smearing of 0.02 eV, extrapolated to zero. Slabs and gases were relaxed in r²SCAN+rVV10. RPBE, rev-vdW-DF2 and HSE06 are single points on the r²SCAN+rVV10 structures and lattice, and of those only rev-vdW-DF2 has dispersion. The cell keeps the untreated lattice, so a modified layer can be strained. Energies have no zero-point, thermal or spin–orbit terms, and none is a barrier. Each slab's energy had a search for lower electronic states, spin-polarised ones included (a lighter one in HSE06). Each gas is the lowest of a few shapes, in each functional's own lowest spin, which needn't be the measured ground state.", "starting_surface": "Sr₂₄Ti₁₆O₅₆, over 121.1 Å². The slab was cut from the bulk crystal, with 5 planes, of which the lowest 2 are held. Its back is bare and relaxed. This slab is the plain cut of the crystal's low-temperature form, and leaves out any reconstruction of the real face.", "search": "Basin hopping with short anneals, on the learned potentials PET-MAD-XS and PET-MAD-S (1.6), which have no spin, tried 13,364 structures, with the added atoms on the surface, in its bonds and beneath it. From the lowest, 200 more were tried on another learned potential. The lowest structures with other added elements were also tried here, first on a learned potential. The surface's own atoms could move, but none was added or lost beyond the exchange, which fixes only the net composition. A structure didn't count if a molecule had come off, if two like added atoms had bonded, if one lay among the held atoms, or if it stood over 6 Å above the starting top. DFT calculated 20 of them and relaxed 19, with PET-MAD-S choosing the optimiser's steps. The lowest in this cell needn't be the real surface's form, nor one that it can reach.", "known_errors": "This surface's values haven't been checked against measurements. On elemental metals, r²SCAN+rVV10 overbound 14 measured adatoms by a mean 12% of their bonds (0.41 eV), and RPBE erred by 5%. Against nine measured enthalpies of reactions among main-group gases, the bare electronic energies were off by a mean 2% (0.16 eV) in r²SCAN+rVV10, 8% in RPBE, 5% in rev-vdW-DF2 and 2% in HSE06. Against four of tungsten's fluorides, which also lack spin–orbit coupling, r²SCAN+rVV10 overbound by a mean 7% (0.9 eV). Removal energies haven't been checked against measurements, and aren't etch rates. They can jump by several eV between coverages, with how well the hole heals. Of about 1,600 whose remaining atoms another calculation also reached, a fifth were over 10% lower with the rest in its lowest known form. RPBE's removal energies can be far below the others'. In one test each on Si, TiN and HfO₂, relaxing the slabs in RPBE at its own volume raised them by 1, 5 and 19% (up to 0.65 eV), which closed under a fifth of that difference. A second search, twice as hard and from another seed, ended over 0.05 eV a cell above or below the first in 3 of 78 plain overlayers, and in 33 of 76 rebuilt layers. Those 33 differed by a median 3% of the mean reaction energy (0.04 eV), and four by over 10%. On the same structures and one k-point, VASP differed from our DFT code by a mean 0.7% in both 173 reaction energies (0.01 eV) and 100 removal energies (0.03 eV). Lower structures can still have been missed. A rebuilt layer's shift of levels depends on the structure that its search ended in, which all the methods share. In 76 such layers a second search moved it by a mean 22% (0.24 eV) in r²SCAN+rVV10, and by up to 2 eV, with a change of sign. It moved 78 plain overlayers' shifts by a mean 4%, and seven of those by 0.05 to 0.5 eV.", "lowest_structure_in_r²SCAN+rVV10": "Back bonds broken in the cell, besides those of the atoms that were exchanged: 23. Added atoms that lie beneath a neighbour: 10. Atoms other than H, N, O, S and halogens that lie over 1.2 Å from the starting places that they best match: 6 Sr (up to 4.5 Å; 6 lifted by over 1.5 Å, and at most 4.1).", "reaction_energies_eV (negative is downhill)": [{"reaction": "O(surface) + 2 HCl(g) → 2 Cl(surface) + H₂O(g)", "mean_from_the_starting_surface": {"r²SCAN+rVV10": -2.07, "RPBE": -1.81, "rev-vdW-DF2": -1.91, "HSE06": -1.99}, "methods_on_its_sign": "they agree", "mean_from_6_to_9_in_the_cell": {"r²SCAN+rVV10": -1.16, "RPBE": -1.07, "rev-vdW-DF2": -1.08, "HSE06": -1.13}}, {"reaction": "O(surface) + Cl₂(g) → 2 Cl(surface) + 1/2 O₂(g)", "mean_from_the_starting_surface": {"r²SCAN+rVV10": -1.51, "RPBE": -1.26, "rev-vdW-DF2": -1.21, "HSE06": -1.33}, "methods_on_its_sign": "they agree"}], "taking_off_an_atom": {"about": "The energy to take one atom of the surface into the gas, alone or with ligands from within 5 Å. PET-MAD-S ranked up to 12 unlike atoms that have enough within that reach, mostly with only their own and the nearest others, and DFT relaxed what the easiest of those left behind. That had no further search, so each value is an upper bound on its reaction's energy in this cell. A lone atom was taken from a modified site. Bonds and moves are net changes, since a like atom can drop into the hole. Only these products were tried.", "from_this_surface": [{"leaves_as": "SrCl₂(g)", "its_unpaired_electrons_in_r²SCAN+rVV10": 0, "energy_eV": {"r²SCAN+rVV10": 4.05, "RPBE": 2.89, "rev-vdW-DF2": 3.83, "HSE06": 3.42}, "methods_on_the_sign": "they agree", "bonds_cut": {"Sr–Cl": 6}, "net_bonds_gained_by_the_rest": {"Sr–Cl": 1}, "its_ligands": "It had 2 of its 2 ligands already.", "atoms_tried": 8, "largest_move_of_the_rest_Å": 0.59}, {"leaves_as": "TiCl₄(g)", "its_unpaired_electrons_in_r²SCAN+rVV10": 0, "energy_eV": {"r²SCAN+rVV10": 5.05, "RPBE": 2.78, "rev-vdW-DF2": 4.55, "HSE06": 3.98}, "methods_on_the_sign": "they agree", "bonds_cut": {"Ti–O": 5, "Ti–Cl": 3, "Sr–Cl": 8}, "net_bonds_gained_by_the_rest": {"Ti–O": 1, "Sr–O": 4, "Sr–Cl": 3}, "its_ligands": "It had 1 of its 4 ligands, but by the net change it left 1 of those behind, and took 4 from other atoms.", "atoms_tried": 8, "largest_move_of_the_rest_Å": 2.71}]}, "the_modified_layer": {"about": "All in r²SCAN+rVV10, as means over each group. For the surface's own atoms, two numbers are the values before and after the modification. Bonds are judged by distance. A back bond joins two of the starting surface's atoms, other than H and terminal groups, and counts as broken once it's 25% longer or another atom has gone into it. ICOHP (more negative for a stronger covalent bond, and not a bond energy) and the bond order ICOBI come from our DFT code's own, still provisional projection, and compare only between bonds of the same elements. Bader's charges are left out where their basins are in doubt. Löwdin's depend on the projection, and show only trends.", "added_atoms": [{"atoms": "4 Cl, bonded to 3 Sr and 1 Ti, with at least one of those over 0.6 Å above it", "height_over_those_Å": -0.03, "Bader_charge_e": -0.77, "Löwdin_charge_e": -0.58, "Cl–Ti": {"length_Å": 2.541, "range_Å": [2.43, 2.71], "ICOHP_eV": -2.28, "ICOBI": 0.34}, "Cl–Sr": {"length_Å": 3.028, "range_Å": [2.9, 3.18], "ICOHP_eV": -0.69, "ICOBI": 0.09}}, {"atoms": "4 Cl, bonded to 3 Sr", "height_over_those_Å": 0.9, "Bader_charge_e": -0.8, "Löwdin_charge_e": -0.74, "Cl–Sr": {"length_Å": 2.89, "range_Å": [2.79, 2.97], "ICOHP_eV": -0.99, "ICOBI": 0.14}}, {"atoms": "3 Cl, bonded to 4 Sr, with at least one of those over 0.6 Å above it", "height_over_those_Å": 0.4, "Bader_charge_e": -0.82, "Löwdin_charge_e": -0.73, "Cl–Sr": {"length_Å": 3.031, "range_Å": [2.83, 3.18], "ICOHP_eV": -0.77, "ICOBI": 0.11}}, {"atoms": "3 Cl, bonded to 2 Sr", "height_over_those_Å": 1.65, "Bader_charge_e": -0.79, "Löwdin_charge_e": -0.75, "Cl–Sr": {"length_Å": 2.75, "ICOHP_eV": -1.35, "ICOBI": 0.21}}, {"atoms": "2 Cl, bonded to 2 Sr and 1 Ti, with at least one of those over 0.6 Å above it", "height_over_those_Å": 0.04, "Bader_charge_e": -0.76, "Löwdin_charge_e": -0.57, "Cl–Ti": {"length_Å": 2.532, "range_Å": [2.45, 2.62], "ICOHP_eV": -2.47, "ICOBI": 0.41}, "Cl–Sr": {"length_Å": 3.081, "range_Å": [2.91, 3.23], "ICOHP_eV": -0.71, "ICOBI": 0.09}}, {"atoms": "1 Cl, bonded to 1 Ti", "height_over_those_Å": 2.5, "Bader_charge_e": -0.76, "Löwdin_charge_e": -0.56, "Cl–Ti": {"length_Å": 2.502, "ICOHP_eV": -2.71, "ICOBI": 0.47}}, {"atoms": "1 Cl, bonded to 1 Sr and 2 Ti, with at least one of those over 0.6 Å above it", "height_over_those_Å": 0.38, "Bader_charge_e": -0.71, "Löwdin_charge_e": -0.41, "Cl–Ti": {"length_Å": 2.499, "range_Å": [2.44, 2.55], "ICOHP_eV": -2.33, "ICOBI": 0.35}, "Cl–Sr": {"length_Å": 2.873, "ICOHP_eV": -0.77, "ICOBI": 0.09}}], "lowest_and_highest_added_atom_over_the_starting_top_Å": [-0.94, 5.58], "mean_distance_to_the_nearest_like_added_atom_Å": {"Cl": 3.44}, "the_surface's_atoms": [{"atoms": "1 Sr, bonded to 5 Cl of the added atoms", "rise_Å": 0.17, "Bader_charge_e": [1.61, 1.6], "change_of_Löwdin_charge_e": -0.07, "back_bonds_an_atom": {"before": 7.0, "kept": 4.0, "lost_in_the_exchange": 3.0}, "kept_back_bonds": {"to": "O", "length_Å": [2.623, 2.652], "ICOHP_eV": [-0.56, -0.61], "ICOBI": [0.074, 0.074]}}, {"atoms": "2 lifted Sr, bonded to 5 Cl of the added atoms", "rise_Å": 4.0, "Bader_charge_e": [1.61, 1.64], "change_of_Löwdin_charge_e": -0.04, "back_bonds_an_atom": {"before": 7.0, "kept": 0.0, "broken": 3.5, "lost_in_the_exchange": 3.5}}, {"atoms": "1 Sr, bonded to 6 Cl of the added atoms", "rise_Å": 0.26, "Bader_charge_e": [1.61, 1.6], "change_of_Löwdin_charge_e": -0.08, "back_bonds_an_atom": {"before": 6.0, "kept": 3.0, "lost_in_the_exchange": 3.0}, "kept_back_bonds": {"to": "O", "length_Å": [2.606, 2.597], "ICOHP_eV": [-0.59, -0.73], "ICOBI": [0.076, 0.088]}}, {"atoms": "2 lifted Sr, bonded to 6 Cl of the added atoms", "rise_Å": 2.52, "Bader_charge_e": [1.61, 1.64], "change_of_Löwdin_charge_e": -0.08, "back_bonds_an_atom": {"before": 6.5, "kept": 0.0, "broken": 4.0, "lost_in_the_exchange": 2.5}}, {"atoms": "2 lifted Sr, bonded to 7 Cl of the added atoms", "rise_Å": 2.57, "Bader_charge_e": [1.61, 1.64], "change_of_Löwdin_charge_e": -0.08, "back_bonds_an_atom": {"before": 6.5, "kept": 0.0, "broken": 4.0, "lost_in_the_exchange": 2.5}}, {"atoms": "7 Ti, bonded to 1 Cl of the added atoms", "rise_Å": -0.09, "Bader_charge_e": [2.32, 2.28], "change_of_Löwdin_charge_e": 0.02, "back_bonds_an_atom": {"before": 6.0, "kept": 4.9, "lost_in_the_exchange": 1.1}, "kept_back_bonds": {"to": "O", "length_Å": [1.958, 1.946], "ICOHP_eV": [-4.44, -4.75], "ICOBI": [0.62, 0.732]}}, {"atoms": "1 Ti, bonded to 2 Cl of the added atoms", "rise_Å": -0.07, "Bader_charge_e": [2.32, 2.24], "change_of_Löwdin_charge_e": -0.02, "back_bonds_an_atom": {"before": 6.0, "kept": 4.0, "lost_in_the_exchange": 2.0}, "kept_back_bonds": {"to": "O", "length_Å": [1.96, 1.884], "ICOHP_eV": [-4.42, -5.44], "ICOBI": [0.619, 0.869]}}], "broken_back_bonds_in_the_cell": 23}, "levels_eV": {"about": "The edges are the highest filled and lowest empty levels on the mesh, from the vacuum over the top face. The whole slab's are often states of its untreated back, so the upper half's take only levels with a third or more of their weight above about the starting slab's middle, and can jump by 1 eV or more as a level crosses that share. They are a thin slab's, which may be surface states, and aren't the bulk's ionisation energy or electron affinity.", "edges": {"r²SCAN+rVV10": {"before": {"whole_slab": [-4.13, -1.73], "upper_half": [-4.13, -1.73]}, "after": {"whole_slab": [-7.68, -5.99], "upper_half": [-7.68, -5.3]}}, "HSE06": {"before": {"whole_slab": [-4.77, -1.25], "upper_half": [-4.77, -1.25]}, "after": {"whole_slab": [-8.28, -5.53], "upper_half": [-8.28, -4.82]}}}, "rise_of_the_vacuum_level_over_the_held_atoms'_potential": {"r²SCAN+rVV10": 4.3, "RPBE": 4.18, "rev-vdW-DF2": 4.06, "HSE06": 4.33}}, "other_structures": {"others_that_r²SCAN+rVV10_relaxed_to_within_0.01_to_0.2_eV_a_cell": 6, "some_with_other_sites_or_bonds (which needn't be the next lowest)": [{"r²SCAN+rVV10_energy_above_this_one_eV_a_cell": 0.24, "added_atoms": "6 Cl bonded to 3 Sr and 1 Ti, with at least one of those over 0.6 Å above it; 5 Cl bonded to 3 Sr; 3 Cl bonded to 2 Sr; 2 Cl bonded to 2 Sr and 1 Ti, with at least one of those over 0.6 Å above it; 1 Cl bonded to 2 Ti; 1 Cl bonded to 4 Sr. Broken bonds of the surface's own: 22."}]}, "structure": {"about": "Relaxed in r²SCAN+rVV10, in Cartesian Å, and without its 40 deepest atoms.", "cell": [[11.005, 0.0, 0.0], [0.0, 11.005, 0.0], [0.0, 0.0, 27.0]], "added": ["Cl 0.09 5.27 15.41", "Cl 7.47 8.72 13.97", "Cl 3.68 9.12 13.79", "Cl 7.21 1.57 13.75", "Cl 3.43 1.72 13.74", "Cl 4.04 5.24 13.39", "Cl 11.00 9.21 13.18", "Cl 7.44 5.30 12.73", "Cl 10.96 1.75 12.69", "Cl 10.89 5.20 11.45", "Cl 7.69 8.47 10.53", "Cl 2.84 2.67 10.43", "Cl 8.10 2.52 10.41", "Cl 5.36 0.16 10.38", "Cl 2.90 8.29 10.30", "Cl 5.25 5.38 10.25", "Cl 10.92 10.72 10.20", "Cl 10.10 7.30 8.90"], "others": ["Sr 9.61 6.85 13.72", "Sr 1.60 3.89 13.56", "Sr 8.69 10.77 12.29", "Sr 5.35 7.57 12.29", "Sr 5.47 2.96 12.13", "Sr 2.29 10.71 12.03", "Sr 8.13 5.45 9.90", "Sr 10.99 2.66 9.81", "O 9.67 4.35 8.22", "O 1.34 4.05 7.97", "O 7.11 6.80 7.94", "O 1.41 1.39 7.90", "O 6.94 4.12 7.89", "Ti 5.35 10.97 7.89", "O 9.75 1.51 7.88", "Ti 2.67 8.25 7.87", "Ti 8.04 8.39 7.85", "Ti 8.11 2.66 7.84", "Ti 2.78 2.64 7.81", "Ti 0.17 5.39 7.81", "Ti 5.36 5.50 7.81", "Ti 10.91 10.94 7.78", "O 4.09 9.69 7.76", "O 4.16 1.42 7.73", "O 6.91 1.35 7.73", "O 1.34 9.57 7.72", "O 6.78 9.61 7.72", "O 4.24 6.92 7.72", "O 1.52 6.80 7.71", "O 4.12 4.16 7.69", "O 9.53 9.75 7.67", "Sr 8.18 5.47 6.00", "O 10.89 5.50 6.00", "Sr 5.49 2.74 6.00", "Sr 2.73 10.97 5.99", "O 8.32 8.14 5.99", "Sr 10.99 2.68 5.97", "Sr 0.01 8.28 5.97", "Sr 5.42 8.27 5.97", "Sr 8.18 0.03 5.97", "Sr 2.81 5.52 5.96", "O 8.33 2.81 5.95", "O 2.68 2.76 5.93", "O 5.59 5.51 5.90", "O 5.49 0.02 5.90", "O 0.02 0.06 5.90", "O 2.77 8.26 5.89"]}, "run_times": ["r²SCAN+rVV10 relaxation of the starting surface in our DFT code, with other functionals' single points (96 atoms): 449 s on 16 vCPUs (AMD EPYC).", "r²SCAN+rVV10 relaxations of a gas in our DFT code, with other functionals' single points, 6 runs (2 to 5 atoms): 93 to 800 s each on 8 vCPUs (AMD EPYC).", "relaxations with the treatment undone, on the learned potential PET-MAD-S (1.6): 201 s on 16 vCPUs (Intel Xeon).", "HSE06 single points in our DFT code, from r²SCAN+rVV10's states (96 atoms): 1,074 s on 32 vCPUs (Intel Xeon).", "basin hopping on the learned potentials PET-MAD-XS and PET-MAD-S (1.6), 2 runs (105 atoms): 3,484 to 3,906 s each on 16 vCPUs (AMD EPYC).", "random changes to structures, with no calculation: 11 s on 4 vCPUs (Intel Xeon).", "relaxations with a learned potential, and not DFT, 2 runs (105 atoms): 8 to 25 s each on one shared H100.", "r²SCAN+rVV10 relaxations of a coverage's candidates in our DFT code, with other functionals' single points (105 atoms): 2,622 s on 16 vCPUs (AMD EPYC).", "r²SCAN+rVV10 relaxations of the surfaces that products leave behind, in our DFT code, with other functionals' single points (100 atoms): 1,598 s on 16 vCPUs (Intel Xeon).", "HSE06 single points in our DFT code, from r²SCAN+rVV10's states (105 atoms): 106 s on one H100."]}